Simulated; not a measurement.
{"material": "amorphous Si₅₁Ti₂₅La₁₈Zr₆ oxide", "nominal_atomic_percent": {"La": 6.19, "O": 65.64, "Si": 17.53, "Ti": 8.59, "Zr": 2.06}, "how_its_cells_were_made": "The learned potential PET-MAD-S 1.6 cooled 6 melts of about 98 atoms (starting temperature 3600 to 4200 K) at 79 to 92 K/ps, with its pressure corrected to DFT's, to 45% of their starting temperature, and then to 300 K in a few ps. VASP, in r²SCAN+rVV10 without spin, then relaxed each glass's atoms and volume at 0 K. Springs kept the hot anions from pairing. So fast a quench leaves more disorder than a real glass has, and the composition may really crystallise or unmix.", "cell": "Number 2 of 6. One cell's values scatter about the glass's.", "atoms_in_the_cell": {"La": 6, "O": 63, "Si": 17, "Ti": 8, "Zr": 2}, "structure": {"method": "A learned potential's quench, last relaxed in r²SCAN+rVV10 by our DFT code.", "cubic_cell_side_angstrom": 10.954, "positions_angstrom": {"La": [[9.53, 10.71, 8.35], [7.35, 8.22, 10.73], [8.81, 3.91, 7.0], [3.95, 1.28, 2.1], [2.94, 5.27, 2.08], [7.75, 2.07, 3.03]], "O": [[1.66, 8.65, 10.74], [5.32, 6.91, 6.37], [9.66, 2.61, 4.79], [6.81, 4.21, 10.27], [4.59, 5.5, 0.58], [2.68, 6.39, 10.0], [8.73, 0.11, 1.58], [9.3, 8.47, 9.4], [10.62, 0.32, 6.44], [2.2, 3.22, 6.37], [9.43, 6.65, 7.42], [3.22, 0.78, 6.66], [8.61, 6.05, 9.84], [5.66, 8.84, 1.93], [6.88, 5.04, 7.27], [3.73, 10.22, 0.71], [9.24, 1.53, 10.32], [0.04, 8.42, 6.4], [1.42, 4.64, 3.95], [7.65, 6.08, 1.19], [0.52, 2.86, 10.94], [1.87, 6.43, 6.48], [9.09, 7.21, 4.86], [9.97, 3.61, 8.88], [0.86, 6.38, 1.53], [3.86, 2.16, 4.61], [1.54, 0.76, 1.16], [4.79, 7.92, 10.64], [8.41, 9.04, 6.68], [0.44, 10.85, 9.61], [8.36, 8.56, 2.4], [3.09, 0.34, 9.36], [2.31, 3.05, 1.96], [3.95, 9.95, 3.53], [6.1, 0.29, 3.01], [5.61, 3.16, 3.07], [8.17, 1.64, 7.31], [3.83, 6.75, 4.14], [4.85, 9.55, 7.97], [3.16, 7.88, 1.85], [10.7, 4.66, 5.74], [6.49, 2.54, 5.42], [8.18, 0.65, 4.84], [6.15, 0.11, 6.51], [10.73, 2.53, 2.49], [1.37, 1.33, 4.66], [7.65, 10.44, 10.16], [6.43, 6.12, 4.03], [9.14, 4.86, 3.28], [6.92, 1.67, 0.6], [9.13, 3.93, 0.46], [4.69, 4.56, 5.21], [6.74, 7.63, 8.3], [10.58, 9.14, 1.32], [10.15, 10.37, 3.64], [4.37, 2.58, 0.24], [0.23, 6.65, 9.44], [6.11, 8.92, 4.62], [1.29, 8.36, 3.48], [1.91, 8.34, 8.25], [2.64, 8.82, 5.78], [4.91, 5.88, 8.86], [5.48, 1.64, 8.79]], "Si": [[5.61, 9.76, 3.35], [1.59, 8.01, 6.7], [4.28, 6.36, 10.25], [5.17, 3.13, 4.61], [0.99, 2.28, 1.43], [9.48, 9.76, 2.32], [2.58, 1.82, 5.63], [8.11, 0.66, 0.16], [9.67, 6.96, 9.01], [6.04, 6.26, 7.77], [4.26, 8.76, 1.03], [7.27, 1.17, 6.06], [1.59, 7.5, 9.59], [9.99, 3.02, 10.34], [5.11, 6.12, 4.93], [9.46, 7.86, 6.27], [8.01, 5.01, 0.02]], "Ti": [[10.56, 3.92, 3.85], [1.89, 10.66, 10.52], [10.47, 0.81, 4.83], [1.12, 8.06, 1.64], [2.96, 8.46, 4.03], [1.5, 4.8, 5.76], [4.34, 0.33, 8.05], [5.8, 2.61, 10.28]], "Zr": [[8.13, 6.64, 3.2], [6.28, 9.02, 6.68]]}}, "density": {"method": "The volume that VASP's r²SCAN+rVV10 gave after the learned potential's quench.", "known_error": "It was 4% from the measured density (root mean square) in 45 oxide glasses and dense films.", "g_per_cm3": 3.64}, "thermal_conductivity": {"method": "Calculated by the harmonic theory of Allen and Feldman, in r²SCAN+rVV10 without spin, by our plane-wave PAW DFT code. That relaxed the cell's atoms again at its volume, to 0.003 eV/Å, and found its force constants by perturbation theory, at 500 eV and Γ. They were interpolated to 4×4×4 wavevectors, with the long-ranged forces of the Born charges. A mode's diffusivity sums its couplings to the others by the heat flux, and we gave that sum's delta function a Gaussian's standard deviation of 1.3 meV, which is four spacings of the lower half of the modes. The modes have Bose–Einstein statistics, and the structure is frozen at every temperature. Anharmonicity, the long free paths of sound waves, any electrons' heat and a film's interfaces are left out.", "known_error": "It usually reads low, and it failed its check on films. For about 55 bulk oxide glasses at room temperature, it gave a median 0.8 of the measured value, and 0.65 to 1.1 for eight in ten. About a quarter of those were measured as diffusivities, which we multiplied by our own heat capacities. For 19 oxide and nitride films the median was 0.8 too, but that range was 0.5 to 1.6, and it predicted the changes between one laboratory's films no better than assuming none. In–Zn and In–Ga–Zn oxides read 0.45 to 0.75, and no oxide of Hf or Zr could be checked. Other temperatures are nearly unchecked, and the cold values can be much lower still, as Si₃N₄'s was at 100 K.", "at_300_k_w_per_m_k": 0.731, "along_x_y_and_z_at_300_k_w_per_m_k": [0.742, 0.72, 0.732], "by_temperature_w_per_m_k": {"100 K": 0.384, "150 K": 0.521, "200 K": 0.614, "250 K": 0.681, "300 K": 0.731, "400 K": 0.8, "500 K": 0.844, "600 K": 0.871}}, "dielectric_response": {"method": "Perturbation theory in r²SCAN+rVV10 by our DFT code, on a shifted 2×2×2 mesh, with the ions' part from the harmonic modes at Γ. One soft mode can dominate that part in a cell.", "known_error": "These weren't themselves checked against measurements. In 356 oxide cells both constants were a median 2% above those of a method in VASP, whose static constant erred by about 25% against measured oxides. That one was 1.6 to 1.8 times too high for five of nine films with much La or Zr, and only 0.4 to 0.6 of the four highest measured constants, those of Nb₂O₅, SrTa₂O₆, LaLuO₃ and a bismuth borate.", "electronic_dielectric_constant": 3.21, "static_dielectric_constant": 9.63, "mean_born_charges_e": {"La": 4.14, "O": -2.01, "Si": 3.48, "Ti": 4.06, "Zr": 4.92}}, "run_times": ["r²SCAN+rVV10 relaxation, perturbation theory with a field and Allen–Feldman sums in our DFT code (96 atoms): 361 s on 16 vCPUs (AMD EPYC)."]}